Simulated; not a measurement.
{"formula": "K2AgTaTe4", "space_group": "Fddd", "property": "orbital make-up of the electronic states", "method": {"name": "r²SCAN+rVV10, with Löwdin's projections of the states", "program": "our DFT code", "known_error": "In our tests on 61 crystals, our DFT code and VASP agreed within 0.05 eV on a centre and 1 point on a share nine times in ten, but another choice of orbitals often changes a share by 10 to 60% of itself, and typically moves a centre by 0.1 eV, or by 0.3 for an early metal's d and 0.7 for a metal's p."}, "notes": ["Our DFT code projects the states on free atoms' orbitals, made orthogonal by Löwdin's method, and our own script averages over energy, so counts and shares are approximate.", "A shell's centre is the mean energy of the middle 80% of its filled states, over all its element's atoms, and its marks are the means around their 10% and 90% points. Its count includes its share of the bonds, so a formally empty shell has one too.", "Energies are from the valence-band top, and states are counted down to −12 eV, or −17 for K 3p, Ta 5d, Te 5s and Te 5p. A shell may have gaps between its marks, so its centre is a mean and needn't be a level. Weight in a distant band can pull a mark far out, and the centre too.", "The shares of the highest filled and the lowest empty state are means over any states that are degenerate with them. Those within 0.3 eV can differ, since a flatter band nearby can outweigh that state.", "The rest of the states lies in shells that aren't named, such as most elements' outer s, or in no orbital, as between the atoms. Most metals' empty p shells aren't projected on, so their neighbours' counts and shares take in part of that weight.", "These states are calculated without spin–orbit coupling, which would split Ta 5d and Te 5p.", "The remaining notes are on the crystal's structure and ground state.", "r²SCAN+rVV10 puts Cu's and Ag's filled d levels too high, so such a compound's gap is typically 0.6 to 1.1 eV too narrow, and can close."], "structure": {"origin_choice": 2, "cell": {"a": 6.337, "b": 14.281, "c": 25.302}, "sites": [["K", "16g", 0.125, 0.125, 0.442], ["Ag", "8a", 0.125, 0.125, 0.125], ["Ta", "8b", 0.125, 0.125, 0.625], ["Te", "32h", 0.102, 0.2662, 0.936]], "relaxed_in": "r²SCAN+rVV10", "starting_structure": "a calculated one, made by putting other elements into a structure from the Materials Project or the Crystallography Open Database and relaxing it with the learned potential PET-OMat"}, "values": {"filled_shells": {"K 3p": {"electrons_per_atom": 6.0, "centre_eV": -14.12, "lower_mark_eV": -14.2, "upper_mark_eV": -14.1}, "Ag 4d": {"electrons_per_atom": 9.8, "centre_eV": -4.13, "lower_mark_eV": -4.6, "upper_mark_eV": -2.4}, "Ta 5d": {"electrons_per_atom": 3.9, "centre_eV": -2.22, "lower_mark_eV": null, "upper_mark_eV": -1.2}, "Te 5s": {"electrons_per_atom": 1.8, "centre_eV": -10.54, "lower_mark_eV": -11.0, "upper_mark_eV": -8.1}, "Te 5p": {"electrons_per_atom": 4.6, "centre_eV": -1.95, "lower_mark_eV": -3.8, "upper_mark_eV": -0.4}}, "shares_within_0.3_eV_of_the_valence_band_top_percent": {"Te 5p": 89, "Ag 4d": 5, "Ta 5d": 3, "Te 5s": 1, "the rest": 3}, "shares_within_0.3_eV_of_the_conduction_band_bottom_percent": {"Ta 5d": 59, "Te 5p": 25, "Te 5s": 1, "Ag 4d": 1, "the rest": 13}, "shares_of_the_highest_filled_state_percent": {"Te 5p": 88, "Ag 4d": 7, "Ta 5d": 2, "Te 5s": 1, "the rest": 2}, "shares_of_the_lowest_empty_state_percent": {"Ta 5d": 54, "Te 5p": 23, "Ag 4d": 2, "Te 5s": 1, "the rest": 20}}, "ground_state": {"method": "r²SCAN+rVV10", "program": "our DFT code", "energy_above_hull_meV_per_atom": 0, "magnetic_order": "none"}, "notes_on_the_results": {"notes": ["Part of Ta 5d lies far down, among the s bands, which pull its lower mark down to −6.3 eV, so that isn't given as a value.", "The highest energy at which K 3p holds most of the states is −14.08 eV, and the next band begins 2.75 eV above that."]}, "run_times": {"this_property": ["Our DFT code, r²SCAN+rVV10 single point with density of states (16 atoms, 5×5×5 k-mesh, 10×10×10 k-mesh for the density of states): 1.7 min on 16 vCPUs (Intel Xeon)."]}}